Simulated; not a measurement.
{"formula": "Na4Sn4(C2O4)3F6", "space_group": "P-1", "property": "Mössbauer parameters", "of": {"nucleus": "119Sn"}, "method": {"name": "r²SCAN", "program": "dft", "known_error": "In our tests its isomer shifts missed 27 measured ones by 0.12 mm/s on average, and its splittings were typically a quarter off, and too large for tin(II)."}, "notes": ["The parameters are for atoms at rest. Velocities are for the γ ray of 23.87 keV. The splitting has the sign of eQVzz, for the excited level's tabulated quadrupole moment Q of −132 mb (Stone, IAEA, INDC(NDS)-0833, 2021). A site's number counts its element's sites in the structure's order.", "The isomer shift is against CaSnO₃ or SnO₂, from the density at the nucleus by a straight line that is fitted to the measured shifts of 27 sites. How well it ranks similar crystals hasn't been tested.", "Spin–orbit coupling is left out, which can move the gradients at and beside Sn. In our tests it moved some heavy elements' by next to nothing, and Bi's in Bi₂Se₃ by over half.", "The remaining notes are on the crystal's structure and ground state.", "The gap in r²SCAN is typically 20 to 30% too narrow, by our tests."], "values": {"sites": {"Sn1": {"isomer_shift_mm_per_s": 3.36, "quadrupole_splitting_mm_per_s": 1.74, "Vzz_1e21_V_per_m2": -20.6, "asymmetry": 0.33, "Vzz_axis": "at 44° to its shortest bond (to F)"}, "Sn2": {"isomer_shift_mm_per_s": 3.2, "quadrupole_splitting_mm_per_s": 2.05, "Vzz_1e21_V_per_m2": -24.3, "asymmetry": 0.31, "Vzz_axis": "at 40° to its shortest bond (to F)"}}, "mean_isomer_shift_mm_per_s": 3.28}, "structure": {"cell": {"a": 5.979, "b": 8.754, "c": 9.195, "alpha": 68.66, "beta": 81.16, "gamma": 83.06}, "sites": [["Na", "2i", 0.1471, 0.2584, 0.129], ["Na", "2i", 0.2815, 0.9498, 0.9295], ["Sn", "2i", 0.1512, 0.4276, 0.6889], ["Sn", "2i", 0.1723, 0.8586, 0.3695], ["C", "2i", 0.4041, 0.5023, 0.2209], ["C", "2i", 0.4038, 0.6038, 0.8393], ["C", "2i", 0.4164, 0.0774, 0.483], ["O", "2i", 0.2057, 0.4792, 0.2104], ["O", "2i", 0.2019, 0.578, 0.8286], ["O", "2i", 0.2483, 0.0791, 0.4133], ["O", "2i", 0.4575, 0.1897, 0.5252], ["O", "2i", 0.4639, 0.6026, 0.274], ["O", "2i", 0.4548, 0.7025, 0.8941], ["F", "2i", 0.0663, 0.9588, 0.7512], ["F", "2i", 0.1108, 0.2253, 0.8946], ["F", "2i", 0.3644, 0.9645, 0.1568]], "relaxed_in": "r²SCAN", "starting_structure": "a measured one from the Crystallography Open Database"}, "ground_state": {"method": "r²SCAN", "program": "dft", "energy_above_hull_meV_per_atom": 114, "magnetic_order": "none"}, "notes_on_the_results": {"notes": ["By Löwdin's projections, Sn1's valence shell holds 1.73 s and 1.27 p electrons, of which the p orbital along the axis of Vzz holds 0.56 electrons, and the two across it 0.36 each on average; Sn2's valence shell holds 1.68 s and 1.26 p electrons, of which the p orbital along the axis of Vzz holds 0.59 electrons, and the two across it 0.34 each on average. These counts move charge from anions to cations, so they compare only between sites with like neighbours, and to about 0.03 electron. In our tests such counts followed large changes of a gradient, but not always those of about 10%. In a few test crystals an s electron was worth about +3.6 mm/s of shift, and a p electron −0.4."]}, "run_times": {"this_property": ["r²SCAN single point with electric field gradients (32 atoms, 96 k-points): 15 s on 16 vCPUs (AMD EPYC).", "r²SCAN single point (32 atoms, 96 k-points): 27 s on 16 vCPUs (AMD EPYC).", "Together these used 11 vCPU-minutes."]}}